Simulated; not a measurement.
{"formula": "CaBe2P2", "space_group": "P-3m1", "property": "phonon spectrum", "method": {"name": "harmonic phonons by finite displacements in r²SCAN", "program": "The DFT code for the forces and phonopy 4.13 for the interpolation, with our own scripts for the force constants and sums", "known_error": "In our tests of r²SCAN on insulators without moments, the highest optical frequency at Γ, without any longitudinal shift, was typically 1.3% from the measured one (91 crystals) and the entropy at 298 K 1.2% (62), with nine in ten within about 6 and 4%, but one soft polar mode was 30% too low."}, "notes": ["The force constants are from frozen waves at 8 distinct wavevectors, on a superlattice that is at least 13 Å across.", "The LO–TO splitting is from Born charges and ε∞ found by perturbation theory with r²SCAN.", "The optical frequencies at Γ are without the shift of the longitudinal modes.", "The sums over the modes are given whether or not the crystal survives to each temperature, and leave out anharmonicity and thermal expansion.", "An instability between the calculated wavevectors could be missed, as could a weak one to a uniform strain.", "The Debye temperature is that of a Debye spectrum with the same mean frequency, and can lie far from the usual one, which rests on the sound waves.", "The dispersion's lines are in the reciprocal axes of the conventional cell, and run from Γ up to the wave that doubles the primitive cell. A point with * is interpolated, which is least sure for the lowest branches, and can make a real mode imaginary. At ζ = 0 the longitudinal modes have their shift for that direction."], "structure": {"cell": {"a": 3.742, "c": 6.604}, "sites": [["Ca", "1a", 0, 0, 0], ["Be", "2d", "1/3", "2/3", 0.3777], ["P", "2d", "1/3", "2/3", 0.7158]], "relaxed_in": "r²SCAN", "starting_structure": "a calculated one from the Materials Project"}, "values": {"has_imaginary_modes": false, "highest_frequency_cm-1": 569, "optical_frequencies_at_gamma_cm-1": [153, 153, 206, 206, 267, 345, 424, 465, 465, 480, 480, 526], "highest_longitudinal_frequency_at_gamma_cm-1": 569, "frequencies_at_zone_boundary_cm-1": {"A": [89, 89, 128, 128, 194, 206, 206, 218, 363, 441, 467, 467, 479, 479, 569], "L": [146, 150, 198, 228, 232, 272, 273, 343, 350, 397, 417, 431, 437, 488, 548], "M": [163, 175, 200, 216, 232, 244, 298, 344, 348, 399, 416, 429, 438, 486, 533]}, "dispersion_cm-1": {"(ζ, 0, 0)": {"ζ = 0": [0, 0, 0, 153, 153, 206, 223, 267, 345, 424, 465, 480, 480, 526, 535], "ζ = 1/8*": [60, 68, 110, 168, 186, 208, 229, 265, 342, 422, 457, 471, 471, 518, 533], "ζ = 1/4": [117, 119, 192, 193, 221, 224, 250, 280, 335, 416, 436, 441, 453, 510, 530], "ζ = 3/8*": [150, 161, 201, 207, 238, 240, 284, 325, 336, 405, 418, 429, 442, 498, 531], "ζ = 1/2": [163, 175, 200, 216, 232, 244, 298, 344, 348, 399, 416, 429, 438, 486, 533]}, "(ζ, ζ, 0)": {"ζ = 0": [0, 0, 0, 153, 153, 206, 223, 267, 345, 424, 465, 480, 480, 526, 535], "ζ = 1/6*": [120, 155, 202, 209, 230, 239, 249, 285, 332, 416, 423, 447, 454, 507, 510], "ζ = 1/4": [158, 178, 209, 240, 261, 279, 284, 319, 326, 411, 412, 421, 447, 482, 488], "ζ = 1/3*": [169, 191, 191, 273, 273, 284, 316, 322, 322, 404, 404, 413, 445, 471, 471], "ζ = 1/2": [163, 175, 200, 216, 232, 244, 298, 344, 348, 399, 416, 429, 438, 486, 533]}, "(0, 0, ζ)": {"ζ = 0": [0, 0, 0, 153, 153, 206, 206, 334, 345, 424, 465, 465, 480, 480, 569], "ζ = 1/8*": [29, 29, 54, 151, 151, 206, 206, 317, 353, 427, 466, 466, 480, 480, 569], "ζ = 1/4*": [56, 56, 107, 144, 144, 206, 206, 287, 359, 434, 466, 466, 480, 480, 569], "ζ = 3/8*": [78, 78, 134, 134, 157, 206, 206, 251, 362, 439, 466, 466, 479, 479, 569], "ζ = 1/2": [89, 89, 128, 128, 194, 206, 206, 218, 363, 441, 467, 467, 479, 479, 569]}}, "density_of_states": {"bin_width_cm-1": 40, "percent_of_modes": [0, 1, 2, 7, 11, 12, 12, 6, 10, 1, 17, 10, 7, 4, 0]}, "mean_frequency_cm-1": 321, "mean_frequency_by_element_cm-1": {"Ca": 200, "Be": 419, "P": 285}, "debye_temperature_of_the_mean_frequency_K": 616, "widest_gap_cm-1": 34, "branch_groups": [{"branches": 9, "range_cm-1": [0, 363], "kinetic_energy_percent": {"P": 56, "Ca": 33, "Be": 11}}, {"branches": 6, "range_cm-1": [397, 569], "kinetic_energy_percent": {"Be": 83, "P": 17}}], "zero_point_energy_meV_per_atom": 59.7, "vibrational_free_energy_meV_per_atom": {"50 K": 60, "100 K": 59, "200 K": 51, "298 K": 36, "600 K": -50, "1000 K": -220}, "vibrational_entropy_J_per_K_mol_atoms": {"50 K": 0.5, "100 K": 3.3, "200 K": 11.5, "298 K": 18.8, "600 K": 34.3, "1000 K": 46.6}, "isochoric_heat_capacity_J_per_K_mol_atoms": {"50 K": 1.7, "100 K": 7.4, "200 K": 16.2, "298 K": 20.2, "600 K": 23.6, "1000 K": 24.4}, "isochoric_specific_heat_at_298_K_J_per_g_K": 0.84, "mean_on_site_force_constant_N_per_m": {"Ca": 103, "Be": 98, "P": 166}, "rms_displacement_along_one_axis_at_298_K_Å": {"Ca": 0.08, "Be": 0.091, "P": 0.072}, "rms_displacement_along_one_axis_at_0_K_Å": {"Ca": 0.048, "Be": 0.07, "P": 0.047}, "rms_displacement_by_axis_at_298_K_Å": {"Ca": {"c": 0.082, "perpendicular to c": 0.079}, "Be": {"c": 0.091, "perpendicular to c": 0.091}, "P": {"c": 0.072, "perpendicular to c": 0.072}}}, "ground_state": {"method": "r²SCAN", "program": "dft", "energy_above_hull_meV_per_atom": 0, "magnetic_order": "none"}, "notes_on_the_results": {"notes": ["The zone's boundary is listed only where a wave doubles the cell. The softest mode there has 47% of its kinetic energy on P, 42% on Ca and 11% on Be, and moves the atoms mostly perpendicular to c. Ca moves furthest.", "The remaining notes are on the crystal's structure and ground state.", "At its size, the gap in r²SCAN is typically 20 to 40% too narrow, by our tests, and can be under half the real one."]}, "run_times": {"this_property": ["r²SCAN single point, 7 runs (5 atoms, 576 k-points): 6 to 18 s each on 4 vCPUs (AMD EPYC), summing to 1.7 min.", "r²SCAN single point, 34 runs: from 7 s (10 atoms, 288 k-points) to 21 s (20 atoms, 144 k-points) on 16 vCPUs, summing to 7.1 min.", "r²SCAN DFPT permittivity and Born charges with their ground state (5 atoms, 196 k-points, 600-point k-mesh for the density and further k-points of its own for the field's response): 32 s on 4 vCPUs (AMD EPYC).", "phonopy, phonon spectrum and thermal properties from given force constants (5 atoms): 2 s on 4 vCPUs (AMD EPYC).", "phonopy, phonon density of states from given force constants (5 atoms): 2 s on 4 vCPUs (AMD EPYC).", "phonopy, phonon dispersion from given force constants (5 atoms): 2 s on 4 vCPUs (AMD EPYC).", "Together these used 2.1 vCPU-hours."]}}